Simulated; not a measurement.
{"material": "amorphous ScTaO₄ on GaAs", "family": "amorphous insulators on silicon, germanium and other cubic channels", "design": {"channel": "GaAs", "host": "Sc", "guest": "Ta", "share": 0.5, "nitrogen": 0}, "what": "one periodic stack of amorphous ScTaO₄ and GaAs(001), with two interfaces", "formula": "Ga48Sc21Ta21As40O96", "method": "A stack is periodic, with two abrupt interfaces on GaAs(001), and has no native oxide, interlayer, hydrogen or fixed charge. Both of the channel's faces end in Ga. The insulator has just enough extra anions to take the electrons of the faces' cut bonds. The insulator was melted and quenched between the faces by the learned potential PET-MAD, with every mass set to 25 u, under restraints that keep the channel whole, its back bonds free of anions, the anions apart and the film unpolarised. Then r²SCAN relaxed it for up to about eight steps at one k-point, with the channel's inner planes held, and lined up the two sides by the potentials at their atoms. The insulator's edges are medians over 6 cells of the glass alone, which PET-MAD quenched and r²SCAN relaxed. They are from PBE0 with 1/ε∞ of exact exchange, in one snapshot of PET-MAD's zero-point and 300 K vibrations. The channel's edges are HSE06's at r²SCAN's lattice, with the valence edge raised as spin–orbit coupling raises r²SCAN's. The code is our DFT code, but for the channel's lattice and spin–orbit shift and the glass's ε∞, which are VASP's.", "check_against_measurements": {"summary": "This method failed its check, against internal photoemission from one group on 12 channels and photoemission from seven groups on silicon. Between channels, a change in the insulator's conduction edge over the channel's valence edge was 0.68 eV off (root mean square), where 0.5 was allowed and predicting no change gives 0.70. A change of insulator was 0.69 eV off for electrons, against 0.64, and 0.87 for holes, against 0.92. Without silica, both were about twice as far off as predicting no change. Against internal photoemission, the conduction edges of insulators other than silica lay 0.5 eV too low on silicon, on average, and 0.5 eV too high on germanium. Barriers for holes were 0.7 eV too high on average, and Al₂O₃'s and HfO₂'s on silicon 0.9 to 2.3 eV too high. Nine of the alloy channels weren't compared, SiGe among them. The channel's gap, which the barrier for electrons subtracts, is unchecked, as are the density, the permittivity and the bonds.", "properties": {}}, "caveats": ["The potential feels no long-range field, and it sets where the ions near the interface end up, and so the interface's dipole. Melting eight pairs again in r²SCAN moved their mean barriers by up to 0.7 eV, and the standard errors leave that out.", "A stack has a gap if r²SCAN gives it over 0.3 eV at its one k-point. The others are averaged in, and the mean is unsound if they are the majority.", "By our own rule, a cell is partly crystallised if its cations' strongest Bragg peak is over half a perfect crystal's. Glassy ones have 0.15 to 0.4 of it, and some lie between.", "The hybrid's gaps of these glasses can miss those of real films by about 2 eV either way. Silica's is 9.9 eV against a measured 8.9 (Afanas'ev and Stesmans, 2000)."], "this_stack": {"electron_barrier_ev": 1.074, "hole_barrier_ev": 3.438, "r2scan_gap_at_one_k_point_ev": 1.595}, "mean_of_all_stacks": {"electron_barrier_ev": 1.449, "hole_barrier_ev": 3.064, "percent_with_a_gap": 100.0}, "partly_crystallised": false, "strongest_bragg_peak_of_the_cations": 0.187, "mean_atom_of_the_channel_faces": {"bonds_to_insulator_anions": 1.938, "bonds_to_insulator_cations": 0.125, "bonds_along_the_face": 0.0, "share_with_under_four_bonds": 0.062}, "largest_force_left_ev_angstrom": 0.106, "quench_ps": 13.8, "structure_from_learned_potential": {"lattice_angstrom": [[11.336, 0.0, 0.0], [0.0, 11.336, 0.0], [0.0, 0.0, 32.704]], "sites_fractional": [["Ga", 0.0251, 0.0461, 0.443], ["Ga", 0.2479, 0.2325, 0.4245], ["Ga", 0.9834, 0.4821, 0.4339], ["Ga", 0.2575, 0.7957, 0.4381], ["Ga", 0.488, 0.9678, 0.4337], ["Ga", 0.76, 0.2888, 0.4258], ["Ga", 0.5246, 0.5342, 0.4357], ["Ga", 0.7467, 0.725, 0.432], ["As", 0.123, 0.3743, 0.3901], ["As", 0.385, 0.1128, 0.3879], ["As", 0.1177, 0.894, 0.393], ["As", 0.3667, 0.635, 0.3965], ["As", 0.616, 0.3916, 0.3872], ["As", 0.8746, 0.1306, 0.3942], ["As", 0.6312, 0.8659, 0.391], ["As", 0.8795, 0.6173, 0.3877], ["Ga", 0.9989, 0.2496, 0.3469], ["Ga", 0.2487, 1.0, 0.346], ["Ga", 0.0018, 0.7551, 0.3481], ["Ga", 0.2525, 0.5034, 0.349], ["Ga", 0.4986, 0.25, 0.3463], ["Ga", 0.7515, 0.999, 0.3486], ["Ga", 0.4975, 0.7471, 0.3484], ["Ga", 0.7511, 0.5022, 0.3442], ["As", 0.125, 0.125, 0.3033], ["As", 0.375, 0.375, 0.3033], ["As", 0.125, 0.625, 0.3033], ["As", 0.375, 0.875, 0.3033], ["As", 0.625, 0.125, 0.3033], ["As", 0.875, 0.375, 0.3033], ["As", 0.625, 0.625, 0.3033], ["As", 0.875, 0.875, 0.3033], ["Ga", 0.0, 0.0, 0.26], ["Ga", 0.25, 0.25, 0.26], ["Ga", 0.0, 0.5, 0.26], ["Ga", 0.25, 0.75, 0.26], ["Ga", 0.5, 0.0, 0.26], ["Ga", 0.75, 0.25, 0.26], ["Ga", 0.5, 0.5, 0.26], ["Ga", 0.75, 0.75, 0.26], ["As", 0.125, 0.375, 0.2167], ["As", 0.375, 0.125, 0.2167], ["As", 0.125, 0.875, 0.2167], ["As", 0.375, 0.625, 0.2167], ["As", 0.625, 0.375, 0.2167], ["As", 0.875, 0.125, 0.2167], ["As", 0.625, 0.875, 0.2167], ["As", 0.875, 0.625, 0.2167], ["Ga", 0.0, 0.25, 0.1733], ["Ga", 0.25, 0.0, 0.1733], ["Ga", 0.0, 0.75, 0.1733], ["Ga", 0.25, 0.5, 0.1733], ["Ga", 0.5, 0.25, 0.1733], ["Ga", 0.75, 0.0, 0.1733], ["Ga", 0.5, 0.75, 0.1733], ["Ga", 0.75, 0.5, 0.1733], ["As", 0.125, 0.125, 0.13], ["As", 0.375, 0.375, 0.13], ["As", 0.125, 0.625, 0.13], ["As", 0.375, 0.875, 0.13], ["As", 0.625, 0.125, 0.13], ["As", 0.875, 0.375, 0.13], ["As", 0.625, 0.625, 0.13], ["As", 0.875, 0.875, 0.13], ["Ga", 0.0033, 0.9934, 0.0839], ["Ga", 0.2489, 0.2496, 0.0887], ["Ga", 0.0029, 0.4962, 0.0843], ["Ga", 0.2463, 0.7475, 0.0842], ["Ga", 0.5035, 0.9995, 0.0879], ["Ga", 0.7544, 0.2472, 0.0841], ["Ga", 0.5029, 0.5043, 0.083], ["Ga", 0.7519, 0.745, 0.0863], ["As", 0.1266, 0.3611, 0.0423], ["As", 0.3746, 0.124, 0.0485], ["As", 0.1238, 0.8657, 0.0374], ["As", 0.3658, 0.623, 0.0392], ["As", 0.6318, 0.3751, 0.0386], ["As", 0.8798, 0.1178, 0.0391], ["As", 0.6166, 0.8634, 0.0451], ["As", 0.8841, 0.6335, 0.0388], ["Ga", 0.0579, 0.1944, 0.9981], ["Ga", 0.2661, 0.9959, 0.001], ["Ga", 0.9824, 0.7683, 0.9854], ["Ga", 0.2603, 0.4701, 0.9966], ["Ga", 0.4622, 0.2699, 0.0041], ["Ga", 0.7574, 0.967, 0.0042], ["Ga", 0.4656, 0.7725, 0.9978], ["Ga", 0.7852, 0.4844, 0.9984], ["Ta", 0.1381, 0.0287, 0.7107], ["O", 0.743, 0.8403, 0.7152], ["O", 0.1611, 0.0922, 0.9759], ["O", 0.784, 0.1543, 0.5342], ["O", 0.9946, 0.3602, 0.6514], ["Ta", 0.3291, 0.5465, 0.5794], ["O", 0.9894, 0.2554, 0.952], ["O", 0.1559, 0.5985, 0.7722], ["Sc", 0.9283, 0.5418, 0.6713], ["O", 0.4737, 0.7682, 0.7067], ["Sc", 0.4001, 0.1296, 0.6782], ["O", 0.8682, 0.4622, 0.9506], ["Ta", 0.7274, 0.9349, 0.8271], ["O", 0.4034, 0.5078, 0.7198], ["O", 0.2823, 0.9753, 0.6675], ["O", 0.979, 0.3873, 0.8806], ["O", 0.8477, 0.9602, 0.7789], ["O", 0.8775, 0.9483, 0.8565], ["O", 0.6858, 0.2668, 0.476], ["O", 0.0303, 0.3051, 0.5066], ["Sc", 0.0754, 0.4736, 0.5402], ["O", 0.1257, 0.3102, 0.5776], ["Sc", 0.9027, 0.0073, 0.5598], ["Ta", 0.641, 0.165, 0.9308], ["O", 0.9892, 0.8452, 0.543], ["O", 0.4939, 0.4741, 0.4885], ["O", 0.152, 0.9055, 0.8466], ["O", 0.8211, 0.1742, 0.6927], ["O", 0.5125, 0.8699, 0.633], ["O", 0.7103, 0.9872, 0.6535], ["O", 0.171, 0.5142, 0.9543], ["O", 0.2649, 0.6981, 0.7095], ["O", 0.6302, 0.0552, 0.8029], ["O", 0.3421, 0.3241, 0.4566], ["O", 0.8708, 0.1522, 0.6149], ["Ta", 0.117, 0.1748, 0.5205], ["O", 0.5431, 0.7511, 0.9495], ["O", 0.9544, 0.9995, 0.7062], ["Ta", 0.7732, 0.4505, 0.7594], ["O", 0.6364, 0.6373, 0.4617], ["O", 0.378, 0.8797, 0.4585], ["O", 0.0895, 0.0757, 0.5705], ["O", 0.3482, 0.8069, 0.7914], ["O", 0.5187, 0.1232, 0.6278], ["O", 0.77, 0.6172, 0.759], ["O", 0.2575, 0.4738, 0.5221], ["Sc", 0.3925, 0.6778, 0.7521], ["O", 0.5067, 0.173, 0.9617], ["O", 0.9591, 0.6296, 0.5487], ["O", 0.0911, 0.1062, 0.6538], ["O", 0.0607, 0.1891, 0.7309], ["Ta", 0.0913, 0.7072, 0.7296], ["O", 0.7105, 0.7904, 0.8019], ["O", 0.9281, 0.6916, 0.7113], ["O", 0.12, 0.8564, 0.7068], ["O", 0.6661, 0.9116, 0.8802], ["O", 0.6653, 0.9997, 0.9534], ["Ta", 0.2158, 0.4889, 0.8095], ["O", 0.2761, 0.1207, 0.7277], ["O", 0.0249, 0.5581, 0.482], ["O", 0.9948, 0.0564, 0.4999], ["O", 0.7974, 0.2758, 0.7807], ["Sc", 0.8172, 0.956, 0.9164], ["O", 0.5427, 0.0521, 0.5548], ["O", 0.2816, 0.2124, 0.5271], ["O", 0.3849, 0.9081, 0.9744], ["O", 0.917, 0.6439, 0.6228], ["O", 0.8671, 0.8849, 0.9708], ["Ta", 0.1318, 0.2752, 0.6322], ["Sc", 0.0315, 0.752, 0.5951], ["Sc", 0.8981, 0.1321, 0.7477], ["O", 0.324, 0.0062, 0.5767], ["Sc", 0.5122, 0.8972, 0.9254], ["O", 0.0081, 0.7033, 0.9361], ["O", 0.7789, 0.463, 0.6285], ["O", 0.2833, 0.1721, 0.6258], ["Sc", 0.5897, 0.8925, 0.6939], ["O", 0.918, 0.4138, 0.5621], ["O", 0.8667, 0.7726, 0.4684], ["Ta", 0.8292, 0.7755, 0.7559], ["Ta", 0.4449, 0.3864, 0.7588], ["O", 0.1637, 0.5916, 0.58], ["O", 0.4542, 0.2618, 0.7205], ["O", 0.7981, 0.287, 0.8606], ["O", 0.1043, 0.3529, 0.8114], ["O", 0.2363, 0.3794, 0.6546], ["O", 0.1573, 0.1408, 0.4603], ["O", 0.3801, 0.3812, 0.9792], ["O", 0.3292, 0.0714, 0.8076], ["Ta", 0.8739, 0.0328, 0.6559], ["Sc", 0.8337, 0.3332, 0.5144], ["O", 0.1407, 0.7684, 0.4778], ["O", 0.3804, 0.53, 0.7978], ["Ta", 0.8704, 0.3124, 0.9208], ["Sc", 0.4069, 0.1694, 0.5774], ["Sc", 0.0111, 0.9431, 0.8122], ["O", 0.8188, 0.132, 0.9194], ["O", 0.5099, 0.2642, 0.7981], ["Sc", 0.459, 0.1156, 0.7676], ["O", 0.72, 0.4617, 0.5358], ["Sc", 0.35, 0.7929, 0.6606], ["Sc", 0.8308, 0.3009, 0.6502], ["O", 0.8658, 0.3852, 0.4539], ["O", 0.5863, 0.1617, 0.8783], ["Ta", 0.3794, 0.3643, 0.5094], ["O", 0.5052, 0.0295, 0.7161], ["O", 0.3475, 0.6206, 0.6336], ["O", 0.5079, 0.2548, 0.5289], ["O", 0.9493, 0.9243, 0.6192], ["Ta", 0.9367, 0.3206, 0.8263], ["O", 0.4413, 0.6283, 0.5514], ["O", 0.2894, 0.337, 0.7776], ["O", 0.4054, 0.9025, 0.8751], ["O", 0.6095, 0.4423, 0.7647], ["O", 0.8999, 0.465, 0.7991], ["Ta", 0.2002, 0.0013, 0.6114], ["Sc", 0.2704, 0.5319, 0.6804], ["Ta", 0.6289, 0.145, 0.5112], ["O", 0.3891, 0.3901, 0.5769], ["Sc", 0.656, 0.2218, 0.8265], ["Ta", 0.8184, 0.5485, 0.5799], ["O", 0.8251, 0.4255, 0.7068], ["Sc", 0.6034, 0.593, 0.5238], ["O", 0.7389, 0.9465, 0.5747], ["O", 0.1214, 0.0055, 0.7691], ["O", 0.1863, 0.8342, 0.615], ["O", 0.9967, 0.783, 0.7765], ["Ta", 0.6038, 0.9843, 0.6047], ["Ta", 0.3078, 0.919, 0.831], ["Sc", 0.1674, 0.1935, 0.7801], ["O", 0.5897, 0.0405, 0.4706], ["O", 0.7039, 0.3158, 0.9405], ["O", 0.986, 0.1618, 0.8093], ["O", 0.0953, 0.5706, 0.6905], ["O", 0.7081, 0.6652, 0.5658], ["Sc", 0.0645, 0.552, 0.9147], ["O", 0.1753, 0.5447, 0.8593], ["Ta", 0.995, 0.7275, 0.4995]]}, "structure_after_r2scan": {"lattice_angstrom": [[11.336, 0.0, 0.0], [0.0, 11.336, 0.0], [0.0, 0.0, 32.704]], "sites_fractional": [["Ga", 0.0204, 0.0395, 0.4401], ["Ga", 0.2477, 0.2362, 0.4234], ["Ga", 0.9819, 0.4819, 0.4352], ["Ga", 0.2573, 0.7962, 0.4382], ["Ga", 0.4859, 0.9692, 0.4337], ["Ga", 0.7597, 0.2901, 0.4276], ["Ga", 0.5241, 0.5369, 0.4366], ["Ga", 0.7447, 0.7272, 0.4325], ["As", 0.1213, 0.3768, 0.3902], ["As", 0.3857, 0.1153, 0.3882], ["As", 0.1183, 0.8926, 0.3922], ["As", 0.3665, 0.6359, 0.3971], ["As", 0.616, 0.3929, 0.3885], ["As", 0.8712, 0.1315, 0.3942], ["As", 0.6295, 0.8671, 0.3913], ["As", 0.8777, 0.6172, 0.3887], ["Ga", 0.9979, 0.2495, 0.3469], ["Ga", 0.2499, 0.0013, 0.3458], ["Ga", 0.0013, 0.7537, 0.348], ["Ga", 0.253, 0.5043, 0.3488], ["Ga", 0.5003, 0.2514, 0.3463], ["Ga", 0.7505, 0.9991, 0.3482], ["Ga", 0.4972, 0.7469, 0.3483], ["Ga", 0.7506, 0.5017, 0.3445], ["As", 0.125, 0.125, 0.3033], ["As", 0.375, 0.375, 0.3033], ["As", 0.125, 0.625, 0.3033], ["As", 0.375, 0.875, 0.3033], ["As", 0.625, 0.125, 0.3033], ["As", 0.875, 0.375, 0.3033], ["As", 0.625, 0.625, 0.3033], ["As", 0.875, 0.875, 0.3033], ["Ga", 0.0, 0.0, 0.26], ["Ga", 0.25, 0.25, 0.26], ["Ga", 0.0, 0.5, 0.26], ["Ga", 0.25, 0.75, 0.26], ["Ga", 0.5, 0.0, 0.26], ["Ga", 0.75, 0.25, 0.26], ["Ga", 0.5, 0.5, 0.26], ["Ga", 0.75, 0.75, 0.26], ["As", 0.125, 0.375, 0.2167], ["As", 0.375, 0.125, 0.2167], ["As", 0.125, 0.875, 0.2167], ["As", 0.375, 0.625, 0.2167], ["As", 0.625, 0.375, 0.2167], ["As", 0.875, 0.125, 0.2167], ["As", 0.625, 0.875, 0.2167], ["As", 0.875, 0.625, 0.2167], ["Ga", 0.0, 0.25, 0.1733], ["Ga", 0.25, 0.0, 0.1733], ["Ga", 0.0, 0.75, 0.1733], ["Ga", 0.25, 0.5, 0.1733], ["Ga", 0.5, 0.25, 0.1733], ["Ga", 0.75, 0.0, 0.1733], ["Ga", 0.5, 0.75, 0.1733], ["Ga", 0.75, 0.5, 0.1733], ["As", 0.125, 0.125, 0.13], ["As", 0.375, 0.375, 0.13], ["As", 0.125, 0.625, 0.13], ["As", 0.375, 0.875, 0.13], ["As", 0.625, 0.125, 0.13], ["As", 0.875, 0.375, 0.13], ["As", 0.625, 0.625, 0.13], ["As", 0.875, 0.875, 0.13], ["Ga", 0.0031, 0.9933, 0.0843], ["Ga", 0.2487, 0.2499, 0.0889], ["Ga", 0.0028, 0.4965, 0.0846], ["Ga", 0.247, 0.7473, 0.0846], ["Ga", 0.5038, 0.9991, 0.0884], ["Ga", 0.7544, 0.248, 0.0847], ["Ga", 0.5032, 0.5038, 0.0835], ["Ga", 0.7521, 0.7447, 0.0865], ["As", 0.1255, 0.3622, 0.0429], ["As", 0.3754, 0.124, 0.0493], ["As", 0.1238, 0.8658, 0.0383], ["As", 0.3664, 0.6224, 0.0398], ["As", 0.6324, 0.3753, 0.039], ["As", 0.879, 0.119, 0.0399], ["As", 0.6158, 0.8627, 0.0457], ["As", 0.8844, 0.6333, 0.0391], ["Ga", 0.0576, 0.1937, 0.0001], ["Ga", 0.2664, 0.9963, 0.0024], ["Ga", 0.9818, 0.7685, 0.987], ["Ga", 0.26, 0.4707, 0.9976], ["Ga", 0.4634, 0.2712, 0.0058], ["Ga", 0.7565, 0.9685, 0.0058], ["Ga", 0.466, 0.7726, 0.9988], ["Ga", 0.7851, 0.4851, 0.9985], ["Ta", 0.1349, 0.0358, 0.7115], ["O", 0.7342, 0.8489, 0.7173], ["O", 0.1616, 0.0937, 0.9777], ["O", 0.7774, 0.1559, 0.535], ["O", 0.9904, 0.3665, 0.6573], ["Ta", 0.3216, 0.5689, 0.575], ["O", 0.9914, 0.2557, 0.9535], ["O", 0.144, 0.602, 0.7726], ["Sc", 0.9249, 0.5482, 0.6724], ["O", 0.4659, 0.7821, 0.7063], ["Sc", 0.3936, 0.1443, 0.6773], ["O", 0.871, 0.4619, 0.9512], ["Ta", 0.728, 0.9387, 0.8293], ["O", 0.4092, 0.5176, 0.7199], ["O", 0.2757, 0.9883, 0.6676], ["O", 0.9785, 0.3829, 0.8815], ["O", 0.8476, 0.9646, 0.7801], ["O", 0.8772, 0.9525, 0.8583], ["O", 0.6794, 0.273, 0.4775], ["O", 0.0327, 0.3031, 0.5139], ["Sc", 0.0699, 0.4827, 0.5431], ["O", 0.1458, 0.3812, 0.5927], ["Sc", 0.9001, 0.0039, 0.5574], ["Ta", 0.6404, 0.1653, 0.9323], ["O", 0.9898, 0.8475, 0.543], ["O", 0.4874, 0.4793, 0.4897], ["O", 0.151, 0.9073, 0.8471], ["O", 0.8143, 0.1772, 0.6958], ["O", 0.507, 0.874, 0.6324], ["O", 0.7079, 0.9938, 0.653], ["O", 0.1688, 0.5149, 0.9557], ["O", 0.2637, 0.7006, 0.7109], ["O", 0.634, 0.06, 0.8054], ["O", 0.3327, 0.3231, 0.46], ["O", 0.8628, 0.1695, 0.6183], ["Ta", 0.1141, 0.1667, 0.5161], ["O", 0.5428, 0.7515, 0.9501], ["O", 0.9522, 0.0034, 0.706], ["Ta", 0.7689, 0.4599, 0.7624], ["O", 0.6355, 0.6393, 0.4631], ["O", 0.3741, 0.8848, 0.4592], ["O", 0.08, 0.0903, 0.5693], ["O", 0.3504, 0.8131, 0.7919], ["O", 0.512, 0.1245, 0.6273], ["O", 0.7686, 0.6249, 0.7598], ["O", 0.2505, 0.4835, 0.5225], ["Sc", 0.3948, 0.6859, 0.7519], ["O", 0.5071, 0.173, 0.9634], ["O", 0.9425, 0.6342, 0.548], ["O", 0.0848, 0.1166, 0.6548], ["O", 0.0558, 0.1927, 0.7321], ["Ta", 0.0892, 0.7127, 0.7297], ["O", 0.7148, 0.7937, 0.8039], ["O", 0.9254, 0.6997, 0.7118], ["O", 0.1238, 0.8636, 0.7086], ["O", 0.6654, 0.912, 0.8818], ["O", 0.6644, 0.9999, 0.9547], ["Ta", 0.2084, 0.4923, 0.8093], ["O", 0.2737, 0.1276, 0.7292], ["O", 0.0219, 0.5593, 0.4835], ["O", 0.9884, 0.0509, 0.4973], ["O", 0.7969, 0.2803, 0.7824], ["Sc", 0.8165, 0.9546, 0.9185], ["O", 0.5368, 0.0496, 0.5544], ["O", 0.2681, 0.2219, 0.5317], ["O", 0.3848, 0.9075, 0.9761], ["O", 0.9174, 0.6466, 0.623], ["O", 0.8668, 0.886, 0.9729], ["Ta", 0.135, 0.2943, 0.6391], ["Sc", 0.0327, 0.7523, 0.594], ["Sc", 0.893, 0.1338, 0.7492], ["O", 0.3077, 0.0079, 0.5769], ["Sc", 0.5096, 0.8976, 0.9265], ["O", 0.0037, 0.7027, 0.9376], ["O", 0.7765, 0.4708, 0.6311], ["O", 0.2755, 0.182, 0.6244], ["Sc", 0.5843, 0.9036, 0.6934], ["O", 0.9135, 0.4173, 0.5643], ["O", 0.8658, 0.7772, 0.4685], ["Ta", 0.8276, 0.7847, 0.7564], ["Ta", 0.441, 0.3959, 0.7607], ["O", 0.1567, 0.6272, 0.573], ["O", 0.4473, 0.2734, 0.721], ["O", 0.795, 0.2846, 0.8627], ["O", 0.0931, 0.3604, 0.8086], ["O", 0.2358, 0.366, 0.6747], ["O", 0.1528, 0.1396, 0.4574], ["O", 0.3809, 0.3823, 0.9809], ["O", 0.3253, 0.0769, 0.8088], ["Ta", 0.8708, 0.0445, 0.6558], ["Sc", 0.8293, 0.335, 0.5169], ["O", 0.1381, 0.7703, 0.4773], ["O", 0.3731, 0.5367, 0.7972], ["Ta", 0.8715, 0.3094, 0.9225], ["Sc", 0.3986, 0.1613, 0.5761], ["Sc", 0.0111, 0.9503, 0.8138], ["O", 0.8188, 0.131, 0.9216], ["O", 0.5048, 0.2673, 0.798], ["Sc", 0.4447, 0.1262, 0.7657], ["O", 0.7164, 0.4661, 0.537], ["Sc", 0.3395, 0.8027, 0.6609], ["Sc", 0.8255, 0.3106, 0.6551], ["O", 0.8701, 0.3795, 0.4567], ["O", 0.583, 0.1679, 0.88], ["Ta", 0.3737, 0.3714, 0.5115], ["O", 0.499, 0.0412, 0.715], ["O", 0.3324, 0.6284, 0.6323], ["O", 0.4972, 0.2531, 0.5296], ["O", 0.9503, 0.9411, 0.6179], ["Ta", 0.9297, 0.3223, 0.8274], ["O", 0.4332, 0.6542, 0.549], ["O", 0.2871, 0.3411, 0.7805], ["O", 0.4022, 0.9072, 0.8759], ["O", 0.6057, 0.4495, 0.7694], ["O", 0.8858, 0.4721, 0.8048], ["Ta", 0.1844, 0.0114, 0.6124], ["Sc", 0.2714, 0.5373, 0.681], ["Ta", 0.6231, 0.148, 0.511], ["O", 0.3968, 0.4194, 0.5747], ["Sc", 0.6498, 0.2257, 0.8277], ["Ta", 0.8118, 0.5532, 0.5813], ["O", 0.8228, 0.4327, 0.7099], ["Sc", 0.5978, 0.5976, 0.5246], ["O", 0.7373, 0.947, 0.575], ["O", 0.1197, 0.0115, 0.7699], ["O", 0.1771, 0.8448, 0.6187], ["O", 0.9955, 0.7909, 0.7764], ["Ta", 0.6007, 0.986, 0.6044], ["Ta", 0.3066, 0.9237, 0.8315], ["Sc", 0.1617, 0.1993, 0.7811], ["O", 0.5892, 0.0421, 0.4708], ["O", 0.7073, 0.3131, 0.9445], ["O", 0.985, 0.1626, 0.8111], ["O", 0.0945, 0.5821, 0.6885], ["O", 0.695, 0.6654, 0.5696], ["Sc", 0.0595, 0.5511, 0.9168], ["O", 0.1708, 0.5426, 0.8597], ["Ta", 0.9932, 0.7287, 0.499]]}, "definitions": "The barrier for holes is the channel's valence edge less the insulator's, and that for electrons is the insulator's conduction edge less the channel's. By our own rule, the glass's valence edge passes over one filled level for every 20 anions, which in oxides usually puts it 0.2 to 0.7 eV under the highest, and with nitrogen can put it further. Its conduction edge passes over up to as many empty levels that are spread over fewer than ten atoms.", "run_times": ["r²SCAN and HSE06 on the channel's crystal in our DFT code (8 atoms): 46 s on 16 vCPUs (Intel Xeon).", "melt, quench and vibrations of the glass with PET-MAD, 6 runs (102 atoms): 1,487 to 1,581 s each on 4 vCPUs (AMD EPYC).", "r²SCAN relaxation of the glass in our DFT code, 6 runs (102 atoms): 207 to 460 s each on 16 vCPUs (AMD EPYC).", "levels of the glass in our DFT code, once with HSE06 and twice with dielectric-dependent PBE0, 6 runs (102 atoms): 228 to 411 s each on 16 vCPUs (AMD EPYC).", "melt and quench of the insulator on the channel with PET-MAD, 10 runs (226 atoms): 925 to 1,587 s each on 16 vCPUs (AMD EPYC, Intel Xeon).", "r²SCAN relaxation of the stack in our DFT code, 10 runs (226 atoms): 257 to 800 s each on 16 vCPUs (AMD EPYC, Intel Xeon)."]}